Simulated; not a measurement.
{"formula": "Nb5ZnB2", "space_group": "I4/mcm", "property": "orbital make-up of the electronic states", "method": {"name": "r²SCAN, with Löwdin's projections of the states", "program": "our DFT code", "known_error": "In our tests on 61 crystals, our DFT code and VASP agreed within 0.05 eV on a centre and 1 point on a share nine times in ten, but another choice of orbitals often changes a share by 10 to 60% of itself, and typically moves a centre by 0.1 eV, or by 0.3 for an early metal's d and 0.7 for a metal's p."}, "notes": ["Our DFT code projects the states on free atoms' orbitals, made orthogonal by Löwdin's method, and our own script averages over energy, so counts and shares are approximate.", "A shell's centre is the mean energy of the middle 80% of its filled states, over all its element's atoms, and its marks are the means around their 10% and 90% points. Its count includes its share of the bonds, so a formally empty shell has one too.", "In our tests against measurement (in arXiv:1505.05245 and arXiv:2007.11150), r²SCAN put the d states of Zn and Cd 1.6 to 3.2 eV too high.", "Energies are from the Fermi level, and states are counted down to −17 eV. A shell may have gaps between its marks, so its centre is a mean and needn't be a level. Weight in a distant band can pull a mark far out, and the centre too.", "Densities of states are of both spins, and are converged to about 5%, except beside narrow peaks and in dips. Those at the Fermi level are averaged over about 0.1 eV, so beside a steep edge they take in its tail.", "The rest of the states lies in shells that aren't named, such as most elements' outer s, or in no orbital, as between the atoms. Most metals' empty p shells aren't projected on, so their neighbours' counts and shares take in part of that weight."], "structure": {"cell": {"a": 6.27, "c": 11.735}, "sites": [["Nb", "4c", 0, 0, 0], ["Nb", "16l", 0.1722, 0.6722, 0.1339], ["Zn", "4a", 0, 0, 0.25], ["B", "8h", 0.3886, 0.8886, 0]], "relaxed_in": "r²SCAN", "starting_structure": "a calculated one from the Alexandria database"}, "values": {"filled_shells": {"Nb 4d": {"electrons_per_atom": 4.2, "centre_eV": -1.96, "lower_mark_eV": -5.2, "upper_mark_eV": -0.4}, "Zn 3d": {"electrons_per_atom": 9.9, "centre_eV": -7.09, "lower_mark_eV": -7.2, "upper_mark_eV": -7.0}, "B 2p": {"electrons_per_atom": 2.5, "centre_eV": -3.11, "lower_mark_eV": -5.8, "upper_mark_eV": -1.1}}, "states_at_the_fermi_level_per_eV_per_atom": 0.57, "mean_states_per_eV_per_atom_in_ranges_from_the_fermi_level": {"−1.5 to 0 eV": 0.97, "−0.3 to 0 eV": 0.73, "0 to 0.3 eV": 0.56, "0 to 1.5 eV": 0.4}, "shares_at_the_fermi_level_percent": {"Nb 4d": 81, "B 2p": 7, "Zn 3d": 1, "the rest": 12}, "states_at_the_fermi_level_per_eV_per_atom_of_its_element": {"Nb 4d": 0.74, "Zn 3d": 0.049, "B 2p": 0.15}}, "ground_state": {"method": "r²SCAN", "program": "our DFT code", "energy_above_hull_meV_per_atom": 81, "magnetic_order": "none"}, "notes_on_the_results": {"notes": ["Within 1.5 eV of the Fermi level the density of states, per eV and atom and averaged over about 0.1 eV, is highest (1.40) at −1.35 eV. It stays above half of that from −2.53 to −0.12 eV, which reaches beyond those 1.5 eV. Within 1.5 eV of the Fermi level it is lowest (0.24) at +0.80 eV."]}, "run_times": {"this_property": ["Our DFT code, r²SCAN single point with density of states (16 atoms, 7×7×7 k-mesh, 12×12×12 k-mesh for the density of states): 21 s on 16 vCPUs (AMD EPYC)."]}}